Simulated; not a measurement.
{"formula": "Cu4TeSeS2", "space_group": "I-4", "property": "plasma frequency and Fermi velocity", "method": {"name": "r²SCAN", "program": "The DFT code and BoltzTraP2 26.3.1", "known_error": "In our tests on 28 metals, its plasma frequencies missed the measured ones by 13% in the median and were mostly too high, most of all in the magnets Fe and FeSn, at 1.7 and 2.6 times the measured."}, "notes": ["BoltzTraP2 interpolated the bands from 1478 irreducible k-points. The sums over the Fermi surface are at 300 K, without spin–orbit coupling. The plasma frequency is Drude's, unscreened. All electrons are taken to have one mean free path λ, which isn't calculated. Correlations that make electrons heavier are left out."], "values": {"plasma_frequency_eV": 3.96, "rms_fermi_velocity_1e5_m_per_s": 4.03, "resistivity_times_mean_free_path_1e-16_ohm_m2": 14.3, "lowest_plasma_frequency_eV": 3.87, "highest_plasma_frequency_eV": 4.15, "resistivity_times_mean_free_path_along_best_axis_1e-16_ohm_m2": 13.3, "resistivity_times_mean_free_path_along_worst_axis_1e-16_ohm_m2": 14.9}, "structure": {"cell": {"a": 5.393, "c": 10.806}, "sites": [["Cu", "8g", 0.214, 0.2355, 0.6315], ["Te", "2a", 0, 0, 0], ["Se", "2c", 0, 0.5, 0.25], ["S", "2b", 0, 0, 0.5], ["S", "2d", 0, 0.5, 0.75]], "relaxed_in": "r²SCAN", "starting_structure": "a calculated one from the Alexandria database"}, "ground_state": {"method": "r²SCAN", "program": "dft", "energy_above_hull_meV_per_atom": 19, "magnetic_order": "none"}, "notes_on_the_results": {"notes": ["The plasma frequency is 3.87 eV in the ab plane and 4.15 along c, with a root mean square of 3.96. On their own k-mesh, these sums have 0.73 states per eV and atom at the Fermi level.", "The resistivity times λ is 14.9 × 10⁻¹⁶ Ω m² in the ab plane and 13.3 along c, with a harmonic mean of 14.3."]}, "run_times": {"this_property": ["r²SCAN single point with band energies (8 atoms, 300 k-points, bands at 67 k-points): 28 s on 4 vCPUs (AMD EPYC).", "r²SCAN single point with band energies, 7 runs (8 atoms, 300 k-points): from 18 s to 26 s (both of those: bands at 320 k-points) on 16 vCPUs (AMD EPYC), summing to 2.7 min.", "BoltzTraP2, band interpolation and Boltzmann transport, 4 runs (8 atoms, 6 bands): from 6 s (67 irreducible k-points) to 12 s (1,478 irreducible k-points) on 4 vCPUs (AMD EPYC), summing to 30 s.", "Together these used 47 vCPU-minutes."]}}